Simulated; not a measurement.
{"material": "amorphous In₄₉Sn₃₇Si₁₄ oxide", "nominal_atomic_percent": {"In": 17.79, "O": 63.7, "Si": 5.08, "Sn": 13.43}, "how_its_cells_were_made": "The learned potential PET-MAD-S 1.6 cooled 6 melts of about 101 atoms (starting temperature 3400 to 4000 K) at 75 to 89 K/ps, with its pressure corrected to DFT's, to 45% of their starting temperature, and then to 300 K in a few ps. VASP, in r²SCAN+rVV10 without spin, then relaxed each glass's atoms and volume at 0 K. Springs kept the hot anions from pairing. So fast a quench leaves more disorder than a real glass has, and the composition may really crystallise or unmix.", "cell": "Number 4 of 6. One cell's values scatter about the glass's.", "atoms_in_the_cell": {"In": 18, "O": 63, "Si": 5, "Sn": 13}, "structure": {"method": "A learned potential's quench, last relaxed in r²SCAN+rVV10 by our DFT code.", "cubic_cell_side_angstrom": 10.916, "positions_angstrom": {"In": [[10.6, 6.51, 0.76], [4.44, 10.9, 0.5], [6.2, 8.63, 6.25], [1.69, 0.69, 9.48], [1.76, 8.87, 6.66], [10.01, 2.93, 7.96], [7.69, 8.14, 9.45], [5.24, 7.76, 1.6], [3.4, 10.15, 3.79], [2.49, 6.68, 3.98], [3.68, 2.88, 4.51], [0.24, 3.93, 4.37], [8.73, 1.31, 3.19], [6.87, 2.18, 6.24], [8.98, 10.65, 6.61], [10.81, 8.83, 9.26], [4.07, 3.45, 9.09], [5.85, 3.07, 1.3]], "O": [[9.94, 7.6, 2.36], [5.42, 2.0, 8.35], [2.75, 2.04, 8.08], [2.55, 10.83, 5.74], [3.52, 1.4, 2.87], [5.27, 9.68, 4.59], [6.86, 0.44, 3.13], [3.78, 4.88, 5.33], [4.88, 1.69, 5.66], [8.43, 1.33, 5.28], [5.97, 1.32, 0.25], [9.49, 4.02, 9.91], [8.0, 3.45, 7.6], [3.76, 10.83, 9.4], [6.73, 3.98, 10.56], [1.41, 9.92, 8.33], [10.54, 2.01, 3.93], [7.1, 5.7, 2.99], [2.35, 0.5, 0.67], [3.87, 3.23, 0.26], [1.11, 7.54, 10.55], [9.03, 9.18, 8.15], [10.8, 10.7, 10.4], [3.48, 5.99, 0.89], [9.75, 4.74, 3.1], [7.0, 7.7, 0.51], [8.74, 1.32, 9.55], [8.3, 10.46, 0.46], [7.69, 3.19, 2.38], [4.59, 9.8, 7.11], [10.64, 1.18, 6.99], [10.62, 4.48, 6.4], [6.23, 9.93, 9.85], [0.92, 4.85, 0.55], [2.81, 5.16, 8.73], [1.35, 0.2, 3.22], [8.64, 5.32, 0.9], [0.58, 2.46, 9.53], [0.44, 7.42, 7.67], [9.44, 7.98, 10.68], [6.1, 7.82, 8.17], [7.89, 5.91, 9.13], [9.5, 10.08, 2.86], [4.61, 3.96, 2.86], [0.2, 7.09, 4.78], [4.5, 6.83, 3.31], [4.15, 8.16, 10.68], [7.72, 9.53, 5.17], [7.12, 0.35, 7.44], [2.9, 7.38, 5.85], [1.83, 4.89, 3.26], [3.3, 7.64, 8.3], [6.62, 4.17, 5.44], [10.91, 9.88, 5.45], [5.27, 4.91, 8.0], [6.95, 8.68, 2.86], [9.75, 1.68, 1.06], [1.78, 2.67, 5.21], [1.92, 8.59, 3.38], [8.31, 6.6, 6.43], [5.67, 6.61, 5.95], [4.38, 9.63, 2.04], [1.42, 2.65, 1.77]], "Si": [[8.07, 4.79, 10.31], [2.07, 1.17, 2.11], [8.28, 4.73, 2.47], [9.44, 0.52, 10.82], [6.73, 9.94, 3.87]], "Sn": [[5.56, 5.42, 4.24], [6.8, 0.87, 9.35], [4.01, 0.78, 7.23], [4.65, 9.03, 8.96], [10.83, 3.17, 0.3], [3.88, 6.05, 7.05], [10.24, 6.44, 6.43], [7.09, 5.24, 7.22], [8.45, 8.77, 1.53], [0.76, 0.94, 5.23], [2.81, 6.72, 10.07], [2.77, 4.3, 1.58], [10.86, 8.86, 3.67]]}}, "density": {"method": "The volume that VASP's r²SCAN+rVV10 gave after the learned potential's quench.", "known_error": "It was 4% from the measured density (root mean square) in 45 oxide glasses and dense films.", "g_per_cm3": 6.07}, "thermal_conductivity": {"method": "Calculated by the harmonic theory of Allen and Feldman, in r²SCAN+rVV10 without spin, by our plane-wave PAW DFT code. That relaxed the cell's atoms again at its volume, to 0.003 eV/Å, and found its force constants by perturbation theory, at 500 eV and Γ. They were interpolated to 4×4×4 wavevectors, with the long-ranged forces of the Born charges. A mode's diffusivity sums its couplings to the others by the heat flux, and we gave that sum's delta function a Gaussian's standard deviation of 1.1 meV, which is four spacings of the lower half of the modes. The modes have Bose–Einstein statistics, and the structure is frozen at every temperature. Anharmonicity, the long free paths of sound waves, any electrons' heat and a film's interfaces are left out.", "known_error": "It usually reads low, and it failed its check on films. For about 55 bulk oxide glasses at room temperature, it gave a median 0.8 of the measured value, and 0.65 to 1.1 for eight in ten. About a quarter of those were measured as diffusivities, which we multiplied by our own heat capacities. For 19 oxide and nitride films the median was 0.8 too, but that range was 0.5 to 1.6, and it predicted the changes between one laboratory's films no better than assuming none. In–Zn and In–Ga–Zn oxides read 0.45 to 0.75, and no oxide of Hf or Zr could be checked. Other temperatures are nearly unchecked, and the cold values can be much lower still, as Si₃N₄'s was at 100 K.", "at_300_k_w_per_m_k": 0.679, "along_x_y_and_z_at_300_k_w_per_m_k": [0.671, 0.661, 0.706], "by_temperature_w_per_m_k": {"100 K": 0.392, "150 K": 0.507, "200 K": 0.586, "250 K": 0.64, "300 K": 0.679, "400 K": 0.727, "500 K": 0.753, "600 K": 0.769}}, "dielectric_response": {"method": "Perturbation theory in r²SCAN+rVV10 by our DFT code, on a shifted 2×2×2 mesh, with the ions' part from the harmonic modes at Γ. One soft mode can dominate that part in a cell.", "known_error": "These weren't themselves checked against measurements. In 356 oxide cells both constants were a median 2% above those of a method in VASP, whose static constant erred by about 25% against measured oxides. That one was 1.6 to 1.8 times too high for five of nine films with much La or Zr, and only 0.4 to 0.6 of the four highest measured constants, those of Nb₂O₅, SrTa₂O₆, LaLuO₃ and a bismuth borate.", "electronic_dielectric_constant": 3.98, "static_dielectric_constant": 13.1, "mean_born_charges_e": {"In": 3.33, "O": -2.02, "Si": 3.25, "Sn": 3.91}}, "run_times": ["r²SCAN+rVV10 relaxation, perturbation theory with a field and Allen–Feldman sums in our DFT code (99 atoms): 684 s on 16 vCPUs (AMD EPYC)."]}